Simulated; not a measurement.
{"formula": "HfS2", "space_group": "P-3m1", "property": "a dopant's or impurity's charge states, levels and formation energy", "of": {"defect": "Re on Hf's site"}, "series": ["Guests on Hf's site in HfS2 (P-3m1)", "Re on Hf's site in different crystals"], "results": {"r²SCAN+rVV10": {"method": {"name": "r²SCAN+rVV10 supercell at one k-point, searched from several starting structures in PBEsol, corrected for its size, and set against HSE06's band edges, with the energies of the states that are stable or nearly so from a larger supercell of 108 atoms at four k-points", "program": "VASP 6.6.1 for the supercells and the alignment of the band edges, and our DFT code for the host's permittivities, gap in HSE06 and competing phases, with our own scripts for the search, the relaxations and the size correction", "known_error": "As it's run here, against 33 measured levels of 4d and 5d metals on a site (21 in Si or Ge), this method was 0.18 eV off on average, or 14% of the gap (35% at worst), and mostly too high, where guessing mid-gap is 26% off. Any that it didn't find in the gap (5) count as at its edge. That passed our mark. The tests of the method as it's run here weren't blind: the calculation, and our rules for which values count, were refined after results on those cases had been seen, though nothing was fitted to them. Formation energies were checked only for 8 interstitial 3d metals in Si, and were 0.43 eV (16%) from measured ones on average, and mostly too low.", "formation_energies": "They are VASP's, all lowered by 0.11 eV, which is our DFT code's difference from it on single points at a charge of 0, each with its own elements. That is because VASP's PAW files here are lighter."}, "values": {"host_band_gap_in_HSE06_eV": 1.85, "stable_charges": [2, 1, 0, -1, -2, -3], "transition_levels": [{"charges": "+2/+1", "above_valence_band_eV": 0.08, "below_conduction_band_eV": 1.77}, {"charges": "+1/0", "above_valence_band_eV": 0.17, "below_conduction_band_eV": 1.68}, {"charges": "0/-1", "above_valence_band_eV": 1.5, "below_conduction_band_eV": 0.36}, {"charges": "-1/-2", "above_valence_band_eV": 1.67, "below_conduction_band_eV": 0.19}, {"charges": "-2/-3", "above_valence_band_eV": 1.85, "below_conduction_band_eV": 0.0}], "formation_energy_with_fermi_level_at_valence_band_top_eV": {"+3": 4.69, "+2": 4.61, "+1": 4.69, "0": 4.87, "-1": 6.36, "-2": 8.03, "-3": 9.88}, "formation_energy_with_fermi_level_in_mid_gap_eV": 4.87, "growth_for_these_energies": {"chemical_potentials_from_elements_at_0_K_eV": {"Re": 0.0, "Hf": 0.0}}, "unpaired_electrons": {"+2": 1, "+1": 2, "0": 3, "-1": 2, "-2": 1, "-3": 0}}, "bader_charges": {"method": "Bader's partition of r²SCAN+rVV10's density in our DFT code, on VASP's structures and spins, in units of e. They are usually much smaller than formal charges.", "by_the_cell's_charge": {"+2": {"guest": 1.49, "atom_that_it_replaces": 2.25, "nearest_neighbours": [{"element": "S", "count": 6, "mean_charge": -0.85, "in_the_perfect_crystal": -1.12}]}, "+1": {"guest": 1.47, "atom_that_it_replaces": 2.25, "nearest_neighbours": [{"element": "S", "count": 6, "mean_charge": -0.92, "in_the_perfect_crystal": -1.12}]}, "0": {"guest": 1.39, "atom_that_it_replaces": 2.25, "nearest_neighbours": [{"element": "S", "count": 6, "mean_charge": -0.98, "in_the_perfect_crystal": -1.12}]}, "−1": {"guest": 1.21, "atom_that_it_replaces": 2.25, "nearest_neighbours": [{"element": "S", "count": 6, "mean_charge": -1.02, "in_the_perfect_crystal": -1.12}]}, "−2": {"guest": 1.03, "atom_that_it_replaces": 2.25, "nearest_neighbours": [{"element": "S", "count": 6, "mean_charge": -1.04, "in_the_perfect_crystal": -1.12}]}, "−3": {"guest": 0.89, "atom_that_it_replaces": 2.25, "nearest_neighbours": [{"element": "S", "count": 6, "mean_charge": -1.05, "in_the_perfect_crystal": -1.12}]}}}, "second_code": {"method": "Our DFT code repeated the stable states in r²SCAN+rVV10 as single points on VASP's structures and spins, with its own PAW files and its own energies of the elements. It then searched each for a lower electronic state, with the spin free and the atoms held. The structures, the band edges, any change in a larger supercell and any hydrogen-like estimate are taken from the first calculation, so those aren't checked.", "levels_above_valence_band": {"(+2/+1)": {"VASP_eV": 0.08, "dft_eV": 0.1, "difference_as_percent_of_the_gap": 0.9}, "(+1/0)": {"VASP_eV": 0.17, "dft_eV": 0.18, "difference_as_percent_of_the_gap": 0.6}, "(0/−1)": {"VASP_eV": 1.5, "dft_eV": 1.49, "difference_as_percent_of_the_gap": -0.2}, "(−1/−2)": {"VASP_eV": 1.67, "dft_eV": 1.65, "difference_as_percent_of_the_gap": -1.0}, "(−2/−3)": {"VASP_eV": 1.85, "dft_eV": 1.85, "difference_as_percent_of_the_gap": -0.3}}, "formation_energy_from_the_elements_in_mid_gap": {"VASP_eV": 4.98, "dft_eV": 4.87, "difference_as_percent": -2.2}, "search_by_charge": {"+2": "It found no state more than 0.05 eV lower.", "+1": "It found no state more than 0.05 eV lower.", "0": "It found no state more than 0.05 eV lower.", "−1": "It found no state more than 0.05 eV lower.", "−2": "It found no state more than 0.05 eV lower.", "−3": "It found a state 0.24 eV below its first run, with a net moment of 2.0 μB."}}}, "HSE06": {"method": {"name": "HSE06 supercell at one k-point, with the atoms relaxed from where r²SCAN+rVV10 left them after a search in PBEsol, and corrected for its size, with r²SCAN+rVV10's changes of energy in a larger supercell of 108 atoms at four k-points", "program": "Our DFT code, after the semilocal runs in VASP 6.6.1, with our own scripts for the search, the relaxations and the size correction", "known_error": "As it's run here, against 33 measured levels of 4d and 5d metals on a site (21 in Si or Ge), this method was 0.12 eV off on average, or 10% of the gap (32% at worst), and mostly too high, where guessing mid-gap is 26% off. Any that it didn't find in the gap (6) count as at its edge. That passed our mark. The tests of the method as it's run here weren't blind: the calculation, and our rules for which values count, were refined after results on those cases had been seen, though nothing was fitted to them."}, "values": {"host_band_gap_eV": 1.86, "stable_charges": [0, -1], "transition_levels": [{"charges": "0/-1", "above_valence_band_eV": 1.56, "below_conduction_band_eV": 0.31}], "capture_of_a_carrier": {"check_of_the_relaxation_energy": {"method": "r²SCAN+rVV10 in VASP, on its own structures, corrected for each cell's size", "in_the_first_supercell_at_one_k_point_eV": 0.32, "in_108_atoms_with_four_k_points_eV": 0.36}, "charge_before": -1, "captures": "hole", "zero_phonon_line_eV": 1.56, "relaxation_energy_eV": 0.38, "mean_phonon_energy_meV": 27, "huang_rhys_factor": 14.4, "classical_barrier_to_nonradiative_capture_eV": 0.91, "emission_peak_if_radiative_eV": 1.18, "emission_width_at_300_K_eV": 0.34}}}, "DD-RSH-CAM": {"method": {"name": "DD-RSH-CAM supercell at one k-point, with the atoms relaxed from where r²SCAN+rVV10 left them after a search in PBEsol, and corrected for its size, with r²SCAN+rVV10's changes of energy in a larger supercell of 108 atoms at four k-points", "program": "Our DFT code, after the semilocal runs in VASP 6.6.1, with our own scripts for the search, the relaxations and the size correction", "known_error": "As it's run here, against 31 measured levels of 4d and 5d metals on a site (21 in Si or Ge), this method was 0.17 eV off on average, or 13% of the gap (32% at worst), and mostly too high, where guessing mid-gap is 25% off. Any that it didn't find in the gap (6) count as at its edge. That passed our mark. It gave no value for 2 more. The tests of the method as it's run here weren't blind: the calculation, and our rules for which values count, were refined after results on those cases had been seen, though nothing was fitted to them."}, "values": {"host_band_gap_eV": 2.07, "stable_charges": [0, -1], "transition_levels": [{"charges": "0/-1", "above_valence_band_eV": 1.74, "below_conduction_band_eV": 0.32}], "capture_of_a_carrier": {"check_of_the_relaxation_energy": {"method": "r²SCAN+rVV10 in VASP, on its own structures, corrected for each cell's size", "in_the_first_supercell_at_one_k_point_eV": 0.32, "in_108_atoms_with_four_k_points_eV": 0.36}, "charge_before": -1, "captures": "hole", "zero_phonon_line_eV": 1.74, "relaxation_energy_eV": 0.38, "mean_phonon_energy_meV": 26, "huang_rhys_factor": 14.4, "classical_barrier_to_nonradiative_capture_eV": 1.22, "emission_peak_if_radiative_eV": 1.36, "emission_width_at_300_K_eV": 0.34}}}}, "formation_energy_from_the_elements_in_mid_gap": {"about": "The guest comes from its element at 0 K, and any atom that it replaces returns to its own, so no compound limits their chemical potentials. The Fermi level is in the middle of HSE06's gap, and each method has its own lowest charge there. The elements have r²SCAN's structures and magnetic orders in each method, but for weak moments and moves worth under 0.05 eV, and any change that r²SCAN found in a larger supercell is added in each. Unless it's noted otherwise, the r²SCAN and rev-vdW-DF2 values are VASP's, shifted by our DFT code's difference from it on single points in r²SCAN. The HSE06 value comes from the same code and supercells as its levels, with no dispersion forces. The rev-vdW-DF2 value comes from single points in VASP on r²SCAN's structures and spins, at each charge within 0.5 eV of the lowest in r²SCAN. HSE06's and rev-vdW-DF2's formation energies haven't been checked against measurements. HSE06's value rests on elemental Hf and Re, and a hybrid is poorly suited to a metal with partly filled d bands.", "r²SCAN+rVV10": {"program": "VASP, shifted towards our DFT code", "charge": 0, "energy_eV": 4.87}, "HSE06": {"program": "our DFT code", "charge": 0, "energy_eV": 4.57, "by_charge_with_fermi_level_at_valence_band_top_eV": {"0": 4.57, "−1": 6.13}}, "rev-vdW-DF2": {"program": "VASP, shifted towards our DFT code", "charge": 0, "energy_eV": 4.78}, "agreement": {"on_the_sign": "they agree", "spread_eV": 0.3, "spread_as_percent_of_the_mean_size": 6}}, "explaining_quantities": {"about": "These are for the first supercell, and the charges that came out stable, except those whose energy is only an estimate. Each functional relaxes from the last one's structure, and stops once it's predicted to gain under 8 meV more (16 in r²SCAN, after its first step), so distances may be a few hundredths of an Å off its own minimum, or still the last one's. One k-point can split bonds that should be equal, by as much as 6% for a soft centre in a narrow gap, and so a splitting of that size doesn't show a real distortion. A guest's move off its site may be false too. Orbitals are Kohn–Sham ones at the supercell's one k-point, which misses the band edges, and count from that functional's own valence-band top with no correction for the cell's charge, so they aren't transition levels. The nearest atoms needn't all be bonded.", "host_band_edges_on_r²SCAN+rVV10's_structure_with_the_mean_potentials_aligned": {"r²SCAN+rVV10": {"valence_band_top_eV": 0.0, "conduction_band_bottom_eV": 1.35}, "HSE06": {"valence_band_top_eV": -0.3, "conduction_band_bottom_eV": 1.55}}, "host_static_permittivity_in_r²SCAN_principal_values": [5.4, 35.5, 35.5], "r²SCAN+rVV10": {"moments_and_shares": "within VASP's atomic spheres", "nearest_atoms_of_the_replaced_atom_Å": {"S": [2.54, 2.54, 2.54, 2.54, 2.54, 2.54]}, "by_charge": {"+2": {"nearest_atoms_Å": {"S": [2.23, 2.35, 2.39, 2.42, 2.49, 2.68]}, "guest_off_its_site_Å": 0.36, "largest_move_of_a_host_atom_Å": 0.23, "the_cell's_moment_μB": 1, "moment_on_the_guest_μB": 1.15, "highest_filled_orbital": {"eV": -0.3, "percent_on_the_guest": 2}, "lowest_empty_orbital": {"eV": -0.04, "percent_on_the_guest": 41}}, "+1": {"nearest_atoms_Å": {"S": [2.36, 2.38, 2.46, 2.47, 2.48, 2.5]}, "guest_off_its_site_Å": 0.13, "largest_move_of_a_host_atom_Å": 0.15, "the_cell's_moment_μB": 2, "moment_on_the_guest_μB": 1.72, "highest_filled_orbital": {"eV": -0.24, "percent_on_the_guest": 17}, "lowest_empty_orbital": {"eV": -0.03, "percent_on_the_guest": 44}}, "0": {"nearest_atoms_Å": {"S": [2.46, 2.46, 2.46, 2.46, 2.46, 2.47]}, "guest_off_its_site_Å": 0.01, "largest_move_of_a_host_atom_Å": 0.09, "the_cell's_moment_μB": 3, "moment_on_the_guest_μB": 2.27, "highest_filled_orbital": {"eV": -0.02, "percent_on_the_guest": 44}, "lowest_empty_orbital": {"eV": 1.29, "percent_on_the_guest": 50}}, "-1": {"nearest_atoms_Å": {"S": [2.46, 2.46, 2.48, 2.48, 2.49, 2.51]}, "guest_off_its_site_Å": 0.06, "largest_move_of_a_host_atom_Å": 0.12, "the_cell's_moment_μB": 2, "moment_on_the_guest_μB": 1.64, "highest_filled_orbital": {"eV": 1.26, "percent_on_the_guest": 59}, "lowest_empty_orbital": {"eV": 1.49, "percent_on_the_guest": 1}}, "-2": {"nearest_atoms_Å": {"S": [2.43, 2.44, 2.46, 2.53, 2.53, 2.57]}, "guest_off_its_site_Å": 0.25, "largest_move_of_a_host_atom_Å": 0.21, "the_cell's_moment_μB": 1, "moment_on_the_guest_μB": 1.03, "highest_filled_orbital": {"eV": 1.3, "percent_on_the_guest": 48}, "lowest_empty_orbital": {"eV": 1.41, "percent_on_the_guest": 3}}, "-3": {"nearest_atoms_Å": {"S": [2.42, 2.44, 2.47, 2.48, 2.6, 2.6]}, "guest_off_its_site_Å": 0.33, "largest_move_of_a_host_atom_Å": 0.25, "the_cell's_moment_μB": 0, "highest_filled_orbital": {"eV": 1.35, "percent_on_the_guest": 59}, "lowest_empty_orbital": {"eV": 1.37, "percent_on_the_guest": 4}}}}, "HSE06": {"moments_and_shares": "Hirshfeld's and Voronoi's, in our DFT code", "nearest_atoms_of_the_replaced_atom_Å": {"S": [2.54, 2.54, 2.54, 2.54, 2.54, 2.54]}, "by_charge": {"0": {"nearest_atoms_Å": {"S": [2.45, 2.45, 2.45, 2.45, 2.45, 2.45]}, "guest_off_its_site_Å": 0.01, "largest_move_of_a_host_atom_Å": 0.1, "the_cell's_moment_μB": 3, "moment_on_the_guest_μB": 2.18, "highest_filled_orbital": {"eV": -0.14, "percent_on_the_guest": 16}, "lowest_empty_orbital": {"eV": 1.88, "percent_on_the_guest": 29}}, "-1": {"nearest_atoms_Å": {"S": [2.45, 2.45, 2.47, 2.47, 2.49, 2.49]}, "guest_off_its_site_Å": 0.05, "largest_move_of_a_host_atom_Å": 0.15, "the_cell's_moment_μB": 2, "moment_on_the_guest_μB": 1.54, "highest_filled_orbital": {"eV": 1.25, "percent_on_the_guest": 48}, "lowest_empty_orbital": {"eV": 2.0, "percent_on_the_guest": 0}}}}, "DD-RSH-CAM": {"moments_and_shares": "Hirshfeld's and Voronoi's, in our DFT code", "nearest_atoms_of_the_replaced_atom_Å": {"S": [2.54, 2.54, 2.54, 2.54, 2.54, 2.54]}, "by_charge": {"0": {"nearest_atoms_Å": {"S": [2.45, 2.45, 2.45, 2.45, 2.45, 2.45]}, "guest_off_its_site_Å": 0.01, "largest_move_of_a_host_atom_Å": 0.11, "the_cell's_moment_μB": 3, "moment_on_the_guest_μB": 2.24, "highest_filled_orbital": {"eV": -0.19, "percent_on_the_guest": 4}, "lowest_empty_orbital": {"eV": 2.16, "percent_on_the_guest": 23}}, "-1": {"nearest_atoms_Å": {"S": [2.45, 2.45, 2.47, 2.47, 2.49, 2.49]}, "guest_off_its_site_Å": 0.04, "largest_move_of_a_host_atom_Å": 0.14, "the_cell's_moment_μB": 2, "moment_on_the_guest_μB": 1.62, "highest_filled_orbital": {"eV": 1.29, "percent_on_the_guest": 46}, "lowest_empty_orbital": {"eV": 2.22, "percent_on_the_guest": 0}}}}}, "structure": {"host": {"relaxed_in": "r²SCAN+rVV10", "relaxed_by": "our DFT code", "cell": {"a": 3.63, "c": 5.88}, "sites": [["Hf", "1a", 0, 0, 0], ["S", "2d", "1/3", "2/3", 0.2446]], "starting_structure": "a calculated one from the Materials Project"}, "defect_in_r²SCAN+rVV10": {"supercell_vectors_Å": [[10.891, 0.0, 0.0], [5.446, 9.432, 0.0], [0.0, 0.0, 11.76]], "the_16_nearest_atoms_from_the_guest_by_charge_Å": {"+2": [["S", -0.04, 1.84, 1.26], ["S", 1.68, -1.14, 1.18], ["S", -1.76, -1.16, 1.13], ["S", 1.62, 0.79, -1.61], ["S", -1.7, 0.83, -1.62], ["S", -0.03, -2.12, -1.65], ["Hf", 1.83, 3.04, -0.34], ["Hf", -1.92, 3.03, -0.36], ["Hf", 3.62, -0.15, -0.28], ["Hf", -3.67, -0.14, -0.31], ["Hf", 1.73, -3.28, -0.33], ["Hf", -1.81, -3.27, -0.33], ["S", 3.56, 1.94, 1.15], ["S", -3.63, 1.94, 1.15], ["S", -0.04, 4.01, -1.71], ["S", -0.04, -4.33, 1.14]], "+1": [["S", -0.04, 1.96, 1.32], ["S", 1.69, -1.03, 1.31], ["S", -1.78, -1.03, 1.35], ["S", 1.7, 0.97, -1.5], ["S", -1.74, 0.94, -1.49], ["S", -0.04, -2.0, -1.49], ["Hf", 1.8, 3.12, -0.15], ["Hf", 3.6, -0.02, -0.14], ["Hf", -1.87, 3.1, -0.15], ["Hf", 1.76, -3.17, -0.14], ["Hf", -3.64, -0.04, -0.08], ["Hf", -1.84, -3.15, -0.08], ["S", 3.58, 2.05, 1.33], ["S", -3.64, 2.07, 1.33], ["S", -0.02, -4.21, 1.33], ["S", -0.04, 4.15, -1.54]], "0": [["S", -0.01, 2.02, 1.41], ["S", 1.74, 1.01, -1.41], ["S", -1.75, -1.01, 1.41], ["S", 1.74, -1.01, 1.41], ["S", -1.74, 1.02, -1.41], ["S", 0.01, -2.02, -1.41], ["Hf", 3.6, -0.01, 0.0], ["Hf", -3.61, 0.01, 0.0], ["Hf", 1.79, 3.13, 0.0], ["Hf", -1.8, -3.13, 0.0], ["Hf", 1.81, -3.13, 0.0], ["Hf", -1.81, 3.14, 0.0], ["S", 3.62, 2.09, 1.42], ["S", -3.62, 2.1, 1.43], ["S", -3.63, -2.09, -1.42], ["S", 3.62, -2.09, -1.43]], "-1": [["S", -0.05, 2.01, 1.41], ["S", -0.03, -2.02, -1.4], ["S", 1.7, -1.07, 1.45], ["S", 1.7, 1.03, -1.47], ["S", -1.77, 1.02, -1.42], ["S", -1.78, -1.03, 1.43], ["Hf", 3.46, -0.02, 0.0], ["Hf", 1.74, 3.1, -0.03], ["Hf", 1.75, -3.13, 0.02], ["Hf", -1.85, 3.09, -0.02], ["Hf", -3.61, -0.01, 0.0], ["Hf", -1.84, -3.12, 0.03], ["S", 3.55, 2.08, 1.42], ["S", 3.56, -2.11, -1.43], ["S", -0.06, 4.2, -1.44], ["S", -3.66, -2.1, -1.42]], "-2": [["S", -0.24, 1.92, 1.47], ["S", 1.55, -1.19, 1.46], ["S", 1.62, 0.93, -1.6], ["S", -1.9, 0.89, -1.41], ["S", -0.17, -2.1, -1.4], ["S", -1.89, -1.1, 1.36], ["Hf", 3.22, -0.14, -0.04], ["Hf", 1.5, 2.85, -0.04], ["Hf", -2.0, 2.96, -0.02], ["Hf", 1.57, -3.25, -0.02], ["Hf", -3.78, -0.13, 0.0], ["Hf", -2.0, -3.25, 0.01], ["S", 3.39, 1.95, 1.4], ["S", -0.23, 4.05, -1.45], ["S", 3.4, -2.24, -1.44], ["S", -3.86, 1.96, 1.41]], "-3": [["S", -0.16, 1.81, 1.6], ["S", 1.68, 0.76, -1.6], ["S", -1.87, 0.71, -1.45], ["S", 1.56, -1.29, 1.43], ["S", -0.12, -2.22, -1.34], ["S", -1.83, -1.24, 1.37], ["Hf", 1.54, 2.63, 0.0], ["Hf", -1.85, 2.69, 0.02], ["Hf", 3.29, -0.3, -0.02], ["Hf", -3.71, -0.31, 0.01], ["Hf", 1.65, -3.43, -0.01], ["Hf", -1.93, -3.42, 0.01], ["S", -0.15, 3.88, -1.41], ["S", 3.48, 1.77, 1.42], ["S", -3.78, 1.78, 1.43], ["S", 3.47, -2.42, -1.42]]}}}, "notes": {"on all the methods": ["Charges from +3 to −3 were calculated, in a supercell of 54 atoms whose images lie 10.9 Å apart. There, at one mean-value k-point, away from Γ, VASP relaxed 89 defect structures with PBEsol, and then, with r²SCAN+rVV10, the best at each charge that the defect held. A relaxation stops, often at its first step in the second functional, once it is predicted to gain under 4 meV more in the first or 8 meV in the second (16 after its first step), and that gain is counted. One that runs out of steps may have up to 50 meV left. The size correction (after Kumagai and Oba) uses a static permittivity of 5 to 36 by axis. Of the structures in PBEsol, 52 began from random distortions, at charges of +3, +2, +1, 0, −1, −2 and −3. Where PBEsol left other forms near the best there, the lowest few were relaxed in r²SCAN+rVV10 too. Last, four in PBEsol began from the best structure of a nearby charge. That stage, with its finds carried to nearby charges, lowered the first supercell's own state by 0.11 eV at −2. Since the first supercell's size can decide between close structures, one more of them, at a charge of −1, was relaxed in r²SCAN+rVV10 in a larger one too. No clearly lower state came of that.", "Only the nearest neighbours are listed, so longer bonds may be left out.", "Every value leaves out spin–orbit coupling, which in r²SCAN+rVV10 hardly changes the host's gap. It is strong in the 5d shell of Re, so any level or spin that involves that shell is less sure.", "The host was relaxed with its symmetry kept. On a coarser k-mesh that both codes took, VASP's gap with the supercell's PAW files differs from our DFT code's in HSE06 by −0.019 eV (−1.0%), and in DD-RSH-CAM by −0.070 eV (−3.4%). The conduction-band bottom is set by our DFT code's gap, so depths below it from VASP's cells would change by as much against VASP's own.", "DD-RSH-CAM's share of exact exchange comes from the electronic permittivity in r²SCAN, and wasn't made self-consistent. Fitted to the screening in the random-phase approximation on r²SCAN's bands, its inverse range is 1.31 Å⁻¹.", "The search can still miss a lower structure. In 91 settled defects of a random sample, twelve further random starting structures at each charge that they held lowered the least energy at some Fermi level by over 0.1 eV in 11, in r²SCAN's first supercell. The median of those falls was 0.4 eV (17% of the gap), and the largest 1.9 eV. Counting unstable charges too, 27 of 424 states fell by over 0.1 eV. This record's values include no such further random structures.", "At a charge of −2, the stage with random starts replaced the search's earlier state, for a gain of under 0.5 eV. That earlier state didn't go on to any larger supercell or hybrid, where it could be the lower. ", "To scale any error here, 0.1 eV is 5.4% of this crystal's gap in HSE06. The tests and other runs of ours that the methods' notes cite mostly used earlier builds of the programs."], "on r²SCAN+rVV10": ["At a charge of −3, r²SCAN+rVV10 in our DFT code has a state with a net moment of 2.0 μB that lies 0.24 eV lower on the same structure. It has a carrier in a wide orbital, which that functional's narrow gap favours, so it may be false.", "Aligned by the mean electrostatic potential, HSE06's valence-band top lies 0.30 eV below r²SCAN+rVV10's, and its conduction-band bottom 0.20 eV above r²SCAN+rVV10's, whose gap is 1.35 eV with the supercell's settings. Unless it is said below, a deep level stays put while those edges move, so its depth changes by that edge's shift.", "With r²SCAN+rVV10, VASP also relaxed the states that are stable or nearly so in a larger supercell, of 108 atoms whose images lie 13.9 Å apart, and corrected them likewise. That changed their energies by +0.13 eV at +3, +0.09 eV at +2, +0.07 eV at +1, +0.01 eV at 0, −0.07 eV at −1, −0.17 eV at −2 and −0.14 eV at −3. In that cell they and the perfect crystal were last relaxed with four k-points in place of one, which by itself changed their energies by up to 0.02 eV. The results include those changes, while the structures and the relaxation that follows a capture are the first cell's. Any other charge takes the change of the nearest one that was repeated. Counting from the valence-band top, the first cell alone gave (+2/+1) at 0.10 eV; (+1/0) at 0.23 eV; (0/−1) at 1.58 eV; (−1/−2) at 1.76 eV; (−2/−3) at 1.83 eV.", "At a charge of +2, with one unpaired electron and 72% of the atoms' spin on one Re, it has 6 S at 2.23 to 2.68 Å, where Hf had 6 S at 2.54 Å, and lies 0.4 Å off the site. At a charge of +1, with two unpaired electrons and 82% of the atoms' spin on one Re, it has 6 S at 2.36 to 2.50 Å, where Hf had 6 S at 2.54 Å. At a charge of 0, with three unpaired electrons and 84% of the atoms' spin on one Re, it has 6 S at 2.46 Å, where Hf had 6 S at 2.54 Å. At a charge of −1, with two unpaired electrons and 85% of the atoms' spin on one Re, it has 6 S at 2.46 to 2.51 Å, where Hf had 6 S at 2.54 Å. At a charge of −2, with one unpaired electron and 77% of the atoms' spin on one Re, it has 6 S at 2.43 to 2.57 Å, where Hf had 6 S at 2.54 Å.", "At a charge of −1 the defect can capture a hole from the valence-band top, which frees 1.50 eV. Of that relaxation, 0.21 eV is the correction for the cell's size, mostly for the ions' polarisation beyond it. The motion and its forces are only those within the cell. By the forces that set off that motion, the phonons' mean energy is 27 meV, and so the Huang–Rhys factor is 12. That makes the band 0.22 eV wide at half its height in the cold, and 0.32 eV at 300 K. The two states' parabolas cross 1.1 eV up, which is the classical barrier to capture without light. Any error in HSE06's gap passes into these energies. Stiff modes rule the phonons' mean energy, so the Huang–Rhys factor is a lower bound. This isn't the light of a transition within Re's own d or f shells, which wasn't calculated. In our tests of an earlier version of this method in GaN, emission peaks were 0.15 to 0.9 eV too low, or 4 to 26% of its gap.", "Where Re has a partly filled d or f shell, its levels are less sure, since r²SCAN misplaces such a shell. That near the valence-band top, and at so high a charge, (+2/+1) may not lie in the gap at all, given the error of the correction for the cell's size. That near the conduction-band bottom, and at so high a charge, (−1/−2) and (−2/−3) may not lie in the gap at all, given the error of the correction for the cell's size.", "At a charge of +3, where it isn't stable, the last carriers may be the band's own, which only so small a cell holds near the defect. The level (+2/+1) lies inside r²SCAN's own valence band, and would leave the gap if it moved with that edge to HSE06's. The level (+1/0) lies inside r²SCAN's own valence band, and would leave the gap if it moved with that edge to HSE06's. The level (−1/−2) lies inside r²SCAN's own conduction band, and would leave the gap if it moved with that edge to HSE06's. The level (−2/−3) lies inside r²SCAN's own conduction band, and would leave the gap if it moved with that edge to HSE06's. The charges +1, −1 and −2 are stable by 0.09 eV at most, which is within this method's error, so they may not all be stable. Its structure at a charge of −3 isn't described here, and may differ by bonds that are broken or made.", "The formation energies count from the elements at 0 K, and not from a real growth, since a compound that limits that is held out so that predictions can be checked on it. So they don't tell how readily the defect forms, and may be below zero."], "on HSE06": ["Our DFT code then relaxed the perfect cell and seven of the defect's structures in HSE06, on the same lattice but without dispersion forces. The perfect cell's atoms moved by up to 0.01 Å, which gained 0.01 eV, and the defect's structures were given the same moves beforehand. The valence-band top and the gap of 1.86 eV are HSE06's by our DFT code for the crystal's own cell, whose atoms were relaxed likewise, but on a k-mesh and with its symmetry kept. That widened the gap by 0.01 eV.", "At each structure's end our DFT code searched for a lower electronic state, with the net spin free. The atoms were held in that search, so it can miss a state that is lower only once they have moved. At a charge of −3 it found a state 0.28 eV lower, with a net moment of 2.0 μB, which isn't counted, since a carrier is in a band or a wide orbital there, which gains too much by exchange with itself in so small a cell.", "With r²SCAN+rVV10, VASP also relaxed the states that are stable or nearly so in a larger supercell, of 108 atoms whose images lie 13.9 Å apart, and corrected them likewise. That changed their energies by +0.13 eV at +3, +0.09 eV at +2, +0.07 eV at +1, +0.01 eV at 0, −0.07 eV at −1, −0.17 eV at −2 and −0.14 eV at −3. In that cell they and the perfect crystal were last relaxed with four k-points in place of one, which by itself changed their energies by up to 0.02 eV. HSE06 wasn't run in that cell, and its energies at those charges are given the same changes. Any other charge takes the change of the nearest one that was repeated.", "As the Fermi level rises through the gap, the defect's charge goes from 0 to −1. (0/−1) lies 1.56 eV above the valence-band top and 0.31 eV below the conduction-band bottom. No positive state was found to be stable in the gap (though the crossing (+1/0) lies only 0.04 eV inside the valence band).", "Counting from the valence-band top, the study from r²SCAN+rVV10's energies, in HSE06's gap of 1.85 eV on r²SCAN's structure, has (+2/+1) at 0.08 eV; (+1/0) at 0.17 eV; (0/−1) at 1.50 eV; (−1/−2) at 1.67 eV; (−2/−3) at 1.85 eV.", "At a charge of 0, with three unpaired electrons and 73% of the atoms' spin on one Re, it has 6 S at 2.45 Å, where Hf had 6 S at 2.55 Å. At a charge of −1, with two unpaired electrons and 74% of the atoms' spin on one Re, it has 6 S at 2.45 to 2.49 Å, where Hf had 6 S at 2.55 Å.", "At a charge of +3 it can rearrange, but the best such structure that was found misses being stable by 0.60 eV where it comes nearest: it has 6 S at 2.21 to 2.58 Å, where Hf had 6 S at 2.55 Å, and lies 0.5 Å off the site.", "The defect's own relaxation in HSE06 gained 0.09 eV at +3, 0.07 eV at +2, 0.04 eV at +1, 0.03 eV at 0, 0.04 eV at −1, 0.05 eV at −2 and 0.07 eV at −3.", "At a charge of −1 the defect can capture a hole from the valence-band top, which frees 1.56 eV. The atoms then move, by 2.5 amu^½ Å in mass-weighted distance, and give 0.38 eV to phonons, so the emission peaks at 1.18 eV. Of that relaxation, 0.22 eV is the correction for the cell's size, mostly for the ions' polarisation beyond it. The motion and its forces are only those within the cell. By the forces that set off that motion, the phonons' mean energy is 27 meV, and so the Huang–Rhys factor is 14. That makes the band 0.24 eV wide at half its height in the cold, and 0.34 eV at 300 K. The two states' parabolas cross 0.91 eV up, which is the classical barrier to capture without light. Any error in HSE06's gap passes into these energies. Stiff modes rule the phonons' mean energy, so the Huang–Rhys factor is a lower bound. This isn't the light of a transition within Re's own d or f shells, which wasn't calculated. This hybrid's light, as it's calculated here, wasn't checked against measurement.", "Where Re has a partly filled d or f shell, its levels are less sure, since its starting structures and spins come from semilocal functionals, and a hybrid too can misplace such a shell."], "on DD-RSH-CAM": ["Our DFT code then relaxed the perfect cell and seven of the defect's structures in DD-RSH-CAM, on the same lattice but without dispersion forces. The perfect cell's atoms moved by up to 0.01 Å, which gained 0.02 eV, and the defect's structures were given the same moves beforehand. The valence-band top and the gap of 2.07 eV are DD-RSH-CAM's by our DFT code for the crystal's own cell, whose atoms were relaxed likewise, but on a k-mesh and with its symmetry kept. That hardly changed the gap. DD-RSH-CAM's share of exact exchange falls from 100% at short range to 13% at long range, which is the inverse of the crystal's electronic permittivity, and is half way between at 0.4 Å. Where a band edge is made of d levels whose shell isn't full, DD-RSH-CAM's gap can be far too wide: by 1 to 3 eV in the monoxides from MnO to NiO (Liu et al., 2020, J. Phys.: Condens. Matter 32, 015502). In our tests it is 0.7 eV too wide in TiO₂, whose shell is empty, and in LiCoO₂, whose cobalt has no moment, it is 6.5 eV where HSE06 gives 4.2.", "At each structure's end our DFT code searched for a lower electronic state, with the net spin free. The atoms were held in that search, so it can miss a state that is lower only once they have moved. At a charge of +3 it found a state 0.06 eV lower, with a net moment of 0.0 μB, which isn't counted, since a carrier is in a band or a wide orbital there, which gains too much by exchange with itself in so small a cell. At a charge of −3 it found a state 0.34 eV lower, with a net moment of 2.0 μB, which isn't counted, since a carrier is in a band or a wide orbital there, which gains too much by exchange with itself in so small a cell.", "With r²SCAN+rVV10, VASP also relaxed the states that are stable or nearly so in a larger supercell, of 108 atoms whose images lie 13.9 Å apart, and corrected them likewise. That changed their energies by +0.13 eV at +3, +0.09 eV at +2, +0.07 eV at +1, +0.01 eV at 0, −0.07 eV at −1, −0.17 eV at −2 and −0.14 eV at −3. In that cell they and the perfect crystal were last relaxed with four k-points in place of one, which by itself changed their energies by up to 0.02 eV. DD-RSH-CAM wasn't run in that cell, and its energies at those charges are given the same changes. Any other charge takes the change of the nearest one that was repeated.", "As the Fermi level rises through the gap, the defect's charge goes from 0 to −1. (0/−1) lies 1.74 eV above the valence-band top and 0.32 eV below the conduction-band bottom. No positive state was found to be stable in the gap (though the crossing (+1/0) lies only 0.03 eV inside the valence band).", "Counting from the valence-band top, the study from r²SCAN+rVV10's energies, in HSE06's gap of 1.9 eV, has (+2/+1) at 0.08 eV; (+1/0) at 0.17 eV; (0/−1) at 1.50 eV; (−1/−2) at 1.67 eV; (−2/−3) at 1.85 eV. That puts (+2/+1) 1.77 eV, (+1/0) 1.68 eV, (0/−1) 0.36 eV, (−1/−2) 0.19 eV and (−2/−3) 0.00 eV below HSE06's conduction-band bottom.", "At a charge of 0, with three unpaired electrons and 75% of the atoms' spin on one Re, it has 6 S at 2.45 Å, where Hf had 6 S at 2.55 Å. At a charge of −1, with two unpaired electrons and 76% of the atoms' spin on one Re, it has 6 S at 2.45 to 2.49 Å, where Hf had 6 S at 2.55 Å.", "At a charge of +3 it can rearrange, but the best such structure that was found misses being stable by 0.54 eV where it comes nearest: it has 6 S at 2.21 to 2.58 Å, where Hf had 6 S at 2.55 Å, and lies 0.5 Å off the site.", "The defect's own relaxation in DD-RSH-CAM gained 0.09 eV at +3, 0.03 eV at +2, 0.03 eV at +1, 0.03 eV at 0, 0.03 eV at −1, 0.03 eV at −2 and 0.06 eV at −3.", "At a charge of −1 the defect can capture a hole from the valence-band top, which frees 1.74 eV. The atoms then move, by 2.4 amu^½ Å in mass-weighted distance, and give 0.38 eV to phonons, so the emission peaks at 1.36 eV. Of that relaxation, 0.22 eV is the correction for the cell's size, mostly for the ions' polarisation beyond it. The motion and its forces are only those within the cell. By the forces that set off that motion, the phonons' mean energy is 26 meV, and so the Huang–Rhys factor is 14. That makes the band 0.24 eV wide at half its height in the cold, and 0.34 eV at 300 K. The two states' parabolas cross 1.2 eV up, which is the classical barrier to capture without light. Any error in DD-RSH-CAM's gap passes into these energies. Stiff modes rule the phonons' mean energy, so the Huang–Rhys factor is a lower bound. This isn't the light of a transition within Re's own d or f shells, which wasn't calculated. This hybrid's light, as it's calculated here, wasn't checked against measurement.", "Where Re has a partly filled d or f shell, its levels are less sure, since its starting structures and spins come from semilocal functionals, and a hybrid too can misplace such a shell."]}, "run_times": ["HSE06 single point, with a search for lower states, in our DFT code, 2 runs (54 atoms): 465 to 487 s each on 8 vCPUs (Intel Xeon).", "HSE06 relaxation, with a search for lower states, in our DFT code, 8 runs (54 atoms): 226 to 2,438 s each on 8 vCPUs (AMD EPYC, Intel Xeon).", "HSE06 band edges of the host in our DFT code, 2 runs (3 atoms): 10 to 19 s each on 16 vCPUs (AMD EPYC, Intel Xeon).", "HSE06 relaxation of the host's own cell in our DFT code (3 atoms): 13 s on 8 vCPUs (Intel Xeon).", "DD-RSH-CAM single point, with a search for lower states, in our DFT code, 2 runs (54 atoms): 727 to 1,431 s each on 8 vCPUs (Intel Xeon).", "DD-RSH-CAM relaxation, with a search for lower states, in our DFT code, 8 runs (54 atoms): 456 to 2,736 s each on 8 vCPUs (AMD EPYC, Intel Xeon).", "DD-RSH-CAM band edges of the host in our DFT code, 2 runs (3 atoms): 7 to 24 s each on 16 vCPUs (AMD EPYC, Intel Xeon).", "DD-RSH-CAM relaxation of the host's own cell in our DFT code (3 atoms): 11 s on 8 vCPUs (AMD EPYC).", "HSE06 single point of a reference in our DFT code, 2 runs (2 atoms): 20 to 46 s each on 8 vCPUs (AMD EPYC, Intel Xeon).", "r²SCAN+rVV10 single point, with a search for lower states, in our DFT code, 7 runs (54 atoms): 83 to 552 s each on 8 vCPUs (AMD EPYC, Intel Xeon).", "r²SCAN+rVV10 single point of a reference in our DFT code, 2 runs (2 atoms): 6 to 15 s each on 8 vCPUs (AMD EPYC, Intel Xeon)."]}